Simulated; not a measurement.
{"series": "recombinative desorption, as the cover of the other sites changes (reaction: I* + H* → HI(g); crystal: Si; face: (001)-2×1; at the two atoms of one dimer (Si–I and Si–H))", "what_changes": "the cover of the other sites", "about": "These values are gathered from the members' own records, and the series may have further members that aren't given here. A pair of members is compared in the methods that have both. The methods disagree on it if two put it in opposite orders, each by more than any stated margin, and it's otherwise too close to tell if one is within that margin. Signs are counted likewise. A percentage is null where the mean size is within the margin. Agreement between methods doesn't show that they're right.", "quantities": [{"quantity": "the barrier from the lowest earlier minimum on the surface to the saddle, in eV", "methods_and_checks": [{"for": ["Cl"], "about": "Plane-wave PAW DFT on slabs in VASP 6.6.1, with no zero-point terms. A learned potential proposed the structures, r²SCAN+rVV10 converged them, and any other method is a single point on those. This sort of step missed our check against measurements. Against 6 measured barriers to the desorption of H₂ from Si, Ge and diamond, and of HCl and HBr from Ge, with zero-point terms added and the lowest of our mechanisms for each, r²SCAN+rVV10 was off by 0.33 eV on average (15% of their mean size), and too high in 4. On the same structures the error was 0.34 eV (15%) in HSE06-D3(BJ), 0.43 eV (19%) in rev-vdW-DF2, 0.49 eV (21%) in RPBE. Of 8 differences over 0.3 eV between those cases, r²SCAN+rVV10 had the right sign in 8, and was off by 0.63 eV (39%) on average. Most of the references rest on desorption peaks with an assumed prefactor, and are uncertain by about 15%. The largest misses, on diamond, are each for one mechanism. These checks, and any counts of repeated searches, are from calculations in our DFT code, another code. On our DFT code's structures for 81 cases, VASP's barriers and energies differed from that code's by a mean 0.016 eV in r²SCAN+rVV10 (1.4% of their mean size), by 0.009 eV or less in HSE06-D3(BJ) and RPBE (under 1%), and by 0.031 eV in rev-vdW-DF2 (3%). In the 38 quickest of 64 cases that were repeated whole, r²SCAN+rVV10's values differed by a median 0.013 eV (1%). But three of those searches ended with another path or site, and had values up to fourfold, or 1.5 eV, apart. RPBE has no dispersion term, so can put a state that dispersion binds, as it does a large adsorbed molecule, far too high. The methods' agreement is therefore also counted without it. A value “on a cluster” is a hybrid's on the slab, corrected to the named method on a cluster that is cut from it, and so isn't independent of that hybrid's."}, {"for": ["H"], "about": "Plane-wave PAW DFT on slabs in VASP 6.6.1, with no zero-point terms. A learned potential proposed the structures, r²SCAN+rVV10 converged them, and any other method is a single point on those. This sort of step missed our check against measurements. Against 6 measured barriers to the desorption of H₂ from Si, Ge and diamond, and of HCl and HBr from Ge, with zero-point terms added and the lowest of our mechanisms for each, r²SCAN+rVV10 was off by 0.33 eV on average (15% of their mean size), and too high in 4. On the same structures the error was 0.34 eV (15%) in HSE06-D3(BJ), 0.43 eV (19%) in rev-vdW-DF2, 0.49 eV (21%) in RPBE. Of 8 differences over 0.3 eV between those cases, r²SCAN+rVV10 had the right sign in 8, and was off by 0.63 eV (39%) on average. Most of the references rest on desorption peaks with an assumed prefactor, and are uncertain by about 15%. The largest misses, on diamond, are each for one mechanism. These checks, and any counts of repeated searches, are from calculations in our DFT code, another code. On our DFT code's structures for 81 cases, VASP's barriers and energies differed from that code's by a mean 0.016 eV in r²SCAN+rVV10 (1.4% of their mean size), by 0.009 eV or less in HSE06-D3(BJ) and RPBE (under 1%), and by 0.031 eV in rev-vdW-DF2 (3%). In the 38 quickest of 64 cases that were repeated whole, r²SCAN+rVV10's values differed by a median 0.013 eV (1%). But three of those searches ended with another path or site, and had values up to fourfold, or 1.5 eV, apart. RPBE has no dispersion term, so can put a state that dispersion binds, as it does a large adsorbed molecule, far too high. The methods' agreement is therefore also counted without it."}], "members": [{"member": "Cl", "note": "Its own record lists a doubt. Its saddle is very loose, or another motion's.", "r²SCAN+rVV10": 2.46, "HSE06-D3(BJ)": 2.4, "rev-vdW-DF2": 2.19, "RPBE": 2.23, "ωB97M-V on a cluster": 2.46}, {"member": "H", "note": "Its own record lists a doubt.", "r²SCAN+rVV10": 2.97, "HSE06-D3(BJ)": 2.97, "rev-vdW-DF2": 2.73, "RPBE": 2.68}], "agreement": {"margin": 0.03, "all methods but RPBE and ωB97M-V on a cluster": {"on_each_member's_sign": {"agree": 2, "disagree": 0}, "on_each_pair's_order": {"agree": 1, "disagree": 0}}, "all methods": {"on_each_member's_sign": {"agree": 2, "disagree": 0}, "on_each_pair's_order": {"agree": 1, "disagree": 0}}, "HSE06-D3(BJ) against r²SCAN+rVV10": {"on_each_member's_sign": {"agree": 2, "disagree": 0}, "on_each_pair's_order": {"agree": 1, "disagree": 0}, "mean_difference": -0.03, "mean_absolute_difference_as_percent_of_the_mean_size": 1.1, "mean_absolute_difference_in_changes_between_members_as_percent_of_their_mean_size": 11.8}, "rev-vdW-DF2 against r²SCAN+rVV10": {"on_each_member's_sign": {"agree": 2, "disagree": 0}, "on_each_pair's_order": {"agree": 1, "disagree": 0}, "mean_difference": -0.255, "mean_absolute_difference_as_percent_of_the_mean_size": 9.4, "mean_absolute_difference_in_changes_between_members_as_percent_of_their_mean_size": 5.9}, "RPBE against r²SCAN+rVV10": {"on_each_member's_sign": {"agree": 2, "disagree": 0}, "on_each_pair's_order": {"agree": 1, "disagree": 0}, "mean_difference": -0.26, "mean_absolute_difference_as_percent_of_the_mean_size": 9.6, "mean_absolute_difference_in_changes_between_members_as_percent_of_their_mean_size": 11.8}}}, {"quantity": "the largest rise on the whole way from the reactants to the products, any desorption included, in eV", "methods_and_checks": [{"for": ["Cl"], "about": "Plane-wave PAW DFT on slabs in VASP 6.6.1, with no zero-point terms. A learned potential proposed the structures, r²SCAN+rVV10 converged them, and any other method is a single point on those. This sort of step missed our check against measurements. Against 6 measured barriers to the desorption of H₂ from Si, Ge and diamond, and of HCl and HBr from Ge, with zero-point terms added and the lowest of our mechanisms for each, r²SCAN+rVV10 was off by 0.33 eV on average (15% of their mean size), and too high in 4. On the same structures the error was 0.34 eV (15%) in HSE06-D3(BJ), 0.43 eV (19%) in rev-vdW-DF2, 0.49 eV (21%) in RPBE. Of 8 differences over 0.3 eV between those cases, r²SCAN+rVV10 had the right sign in 8, and was off by 0.63 eV (39%) on average. Most of the references rest on desorption peaks with an assumed prefactor, and are uncertain by about 15%. The largest misses, on diamond, are each for one mechanism. These checks, and any counts of repeated searches, are from calculations in our DFT code, another code. On our DFT code's structures for 81 cases, VASP's barriers and energies differed from that code's by a mean 0.016 eV in r²SCAN+rVV10 (1.4% of their mean size), by 0.009 eV or less in HSE06-D3(BJ) and RPBE (under 1%), and by 0.031 eV in rev-vdW-DF2 (3%). In the 38 quickest of 64 cases that were repeated whole, r²SCAN+rVV10's values differed by a median 0.013 eV (1%). But three of those searches ended with another path or site, and had values up to fourfold, or 1.5 eV, apart. RPBE has no dispersion term, so can put a state that dispersion binds, as it does a large adsorbed molecule, far too high. The methods' agreement is therefore also counted without it. A value “on a cluster” is a hybrid's on the slab, corrected to the named method on a cluster that is cut from it, and so isn't independent of that hybrid's."}, {"for": ["H"], "about": "Plane-wave PAW DFT on slabs in VASP 6.6.1, with no zero-point terms. A learned potential proposed the structures, r²SCAN+rVV10 converged them, and any other method is a single point on those. This sort of step missed our check against measurements. Against 6 measured barriers to the desorption of H₂ from Si, Ge and diamond, and of HCl and HBr from Ge, with zero-point terms added and the lowest of our mechanisms for each, r²SCAN+rVV10 was off by 0.33 eV on average (15% of their mean size), and too high in 4. On the same structures the error was 0.34 eV (15%) in HSE06-D3(BJ), 0.43 eV (19%) in rev-vdW-DF2, 0.49 eV (21%) in RPBE. Of 8 differences over 0.3 eV between those cases, r²SCAN+rVV10 had the right sign in 8, and was off by 0.63 eV (39%) on average. Most of the references rest on desorption peaks with an assumed prefactor, and are uncertain by about 15%. The largest misses, on diamond, are each for one mechanism. These checks, and any counts of repeated searches, are from calculations in our DFT code, another code. On our DFT code's structures for 81 cases, VASP's barriers and energies differed from that code's by a mean 0.016 eV in r²SCAN+rVV10 (1.4% of their mean size), by 0.009 eV or less in HSE06-D3(BJ) and RPBE (under 1%), and by 0.031 eV in rev-vdW-DF2 (3%). In the 38 quickest of 64 cases that were repeated whole, r²SCAN+rVV10's values differed by a median 0.013 eV (1%). But three of those searches ended with another path or site, and had values up to fourfold, or 1.5 eV, apart. RPBE has no dispersion term, so can put a state that dispersion binds, as it does a large adsorbed molecule, far too high. The methods' agreement is therefore also counted without it."}], "members": [{"member": "Cl", "note": "Its own record lists a doubt.", "r²SCAN+rVV10": 3.11, "HSE06-D3(BJ)": 3.19, "rev-vdW-DF2": 2.88, "RPBE": 2.31, "ωB97M-V on a cluster": 3.19}, {"member": "H", "note": "Its own record lists a doubt.", "r²SCAN+rVV10": 3.19, "HSE06-D3(BJ)": 3.26, "rev-vdW-DF2": 2.97, "RPBE": 2.68}], "agreement": {"margin": 0.03, "all methods but RPBE and ωB97M-V on a cluster": {"on_each_member's_sign": {"agree": 2, "disagree": 0}, "on_each_pair's_order": {"agree": 1, "disagree": 0}}, "all methods": {"on_each_member's_sign": {"agree": 2, "disagree": 0}, "on_each_pair's_order": {"agree": 1, "disagree": 0}}, "HSE06-D3(BJ) against r²SCAN+rVV10": {"on_each_member's_sign": {"agree": 2, "disagree": 0}, "on_each_pair's_order": {"agree": 1, "disagree": 0}, "mean_difference": 0.075, "mean_absolute_difference_as_percent_of_the_mean_size": 2.4, "mean_absolute_difference_in_changes_between_members_as_percent_of_their_mean_size": 12.5}, "rev-vdW-DF2 against r²SCAN+rVV10": {"on_each_member's_sign": {"agree": 2, "disagree": 0}, "on_each_pair's_order": {"agree": 1, "disagree": 0}, "mean_difference": -0.225, "mean_absolute_difference_as_percent_of_the_mean_size": 7.1, "mean_absolute_difference_in_changes_between_members_as_percent_of_their_mean_size": 12.5}, "RPBE against r²SCAN+rVV10": {"on_each_member's_sign": {"agree": 2, "disagree": 0}, "on_each_pair's_order": {"agree": 1, "disagree": 0}, "mean_difference": -0.655, "mean_absolute_difference_as_percent_of_the_mean_size": 20.8, "mean_absolute_difference_in_changes_between_members_as_percent_of_their_mean_size": 362.5}}}, {"quantity": "the reaction energy, in eV", "methods_and_checks": [{"for": ["Cl"], "about": "Plane-wave PAW DFT on slabs in VASP 6.6.1, with no zero-point terms. A learned potential proposed the structures, r²SCAN+rVV10 converged them, and any other method is a single point on those. This sort of step missed our check against measurements. Against 6 measured barriers to the desorption of H₂ from Si, Ge and diamond, and of HCl and HBr from Ge, with zero-point terms added and the lowest of our mechanisms for each, r²SCAN+rVV10 was off by 0.33 eV on average (15% of their mean size), and too high in 4. On the same structures the error was 0.34 eV (15%) in HSE06-D3(BJ), 0.43 eV (19%) in rev-vdW-DF2, 0.49 eV (21%) in RPBE. Of 8 differences over 0.3 eV between those cases, r²SCAN+rVV10 had the right sign in 8, and was off by 0.63 eV (39%) on average. Most of the references rest on desorption peaks with an assumed prefactor, and are uncertain by about 15%. The largest misses, on diamond, are each for one mechanism. These checks, and any counts of repeated searches, are from calculations in our DFT code, another code. On our DFT code's structures for 81 cases, VASP's barriers and energies differed from that code's by a mean 0.016 eV in r²SCAN+rVV10 (1.4% of their mean size), by 0.009 eV or less in HSE06-D3(BJ) and RPBE (under 1%), and by 0.031 eV in rev-vdW-DF2 (3%). In the 38 quickest of 64 cases that were repeated whole, r²SCAN+rVV10's values differed by a median 0.013 eV (1%). But three of those searches ended with another path or site, and had values up to fourfold, or 1.5 eV, apart. RPBE has no dispersion term, so can put a state that dispersion binds, as it does a large adsorbed molecule, far too high. The methods' agreement is therefore also counted without it. A value “on a cluster” is a hybrid's on the slab, corrected to the named method on a cluster that is cut from it, and so isn't independent of that hybrid's."}, {"for": ["H"], "about": "Plane-wave PAW DFT on slabs in VASP 6.6.1, with no zero-point terms. A learned potential proposed the structures, r²SCAN+rVV10 converged them, and any other method is a single point on those. This sort of step missed our check against measurements. Against 6 measured barriers to the desorption of H₂ from Si, Ge and diamond, and of HCl and HBr from Ge, with zero-point terms added and the lowest of our mechanisms for each, r²SCAN+rVV10 was off by 0.33 eV on average (15% of their mean size), and too high in 4. On the same structures the error was 0.34 eV (15%) in HSE06-D3(BJ), 0.43 eV (19%) in rev-vdW-DF2, 0.49 eV (21%) in RPBE. Of 8 differences over 0.3 eV between those cases, r²SCAN+rVV10 had the right sign in 8, and was off by 0.63 eV (39%) on average. Most of the references rest on desorption peaks with an assumed prefactor, and are uncertain by about 15%. The largest misses, on diamond, are each for one mechanism. These checks, and any counts of repeated searches, are from calculations in our DFT code, another code. On our DFT code's structures for 81 cases, VASP's barriers and energies differed from that code's by a mean 0.016 eV in r²SCAN+rVV10 (1.4% of their mean size), by 0.009 eV or less in HSE06-D3(BJ) and RPBE (under 1%), and by 0.031 eV in rev-vdW-DF2 (3%). In the 38 quickest of 64 cases that were repeated whole, r²SCAN+rVV10's values differed by a median 0.013 eV (1%). But three of those searches ended with another path or site, and had values up to fourfold, or 1.5 eV, apart. RPBE has no dispersion term, so can put a state that dispersion binds, as it does a large adsorbed molecule, far too high. The methods' agreement is therefore also counted without it."}], "members": [{"member": "Cl", "note": "Its own record lists a doubt.", "r²SCAN+rVV10": 3.11, "HSE06-D3(BJ)": 3.19, "rev-vdW-DF2": 2.88, "RPBE": 2.31, "ωB97M-V on a cluster": 3.19}, {"member": "H", "note": "Its own record lists a doubt.", "r²SCAN+rVV10": 3.19, "HSE06-D3(BJ)": 3.26, "rev-vdW-DF2": 2.97, "RPBE": 2.54}], "agreement": {"margin": 0.03, "all methods but RPBE and ωB97M-V on a cluster": {"on_each_member's_sign": {"agree": 2, "disagree": 0}, "on_each_pair's_order": {"agree": 1, "disagree": 0}}, "all methods": {"on_each_member's_sign": {"agree": 2, "disagree": 0}, "on_each_pair's_order": {"agree": 1, "disagree": 0}}, "HSE06-D3(BJ) against r²SCAN+rVV10": {"on_each_member's_sign": {"agree": 2, "disagree": 0}, "on_each_pair's_order": {"agree": 1, "disagree": 0}, "mean_difference": 0.075, "mean_absolute_difference_as_percent_of_the_mean_size": 2.4, "mean_absolute_difference_in_changes_between_members_as_percent_of_their_mean_size": 12.5}, "rev-vdW-DF2 against r²SCAN+rVV10": {"on_each_member's_sign": {"agree": 2, "disagree": 0}, "on_each_pair's_order": {"agree": 1, "disagree": 0}, "mean_difference": -0.225, "mean_absolute_difference_as_percent_of_the_mean_size": 7.1, "mean_absolute_difference_in_changes_between_members_as_percent_of_their_mean_size": 12.5}, "RPBE against r²SCAN+rVV10": {"on_each_member's_sign": {"agree": 2, "disagree": 0}, "on_each_pair's_order": {"agree": 1, "disagree": 0}, "mean_difference": -0.725, "mean_absolute_difference_as_percent_of_the_mean_size": 23.0, "mean_absolute_difference_in_changes_between_members_as_percent_of_their_mean_size": 187.5}}}]}